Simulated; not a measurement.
{"formula": "SrLa2SnN4", "space_group": "Cmcm", "property": "effective masses", "method": {"name": "r²SCAN without spin–orbit coupling or phonons, as the bare bands' conductivity masses, averaged over each edge's carriers at 300 K", "program": "The DFT code and BoltzTraP2 26.3.1"}, "notes": ["A carrier's mass is the harmonic mean over directions.", "The distance to the next band is the least at one k-point, among the states within 0.1 eV of the edge.", "Spin–orbit coupling on its heavy atoms can change the masses markedly.", "Coordinates of k are in the reciprocal axes of the conventional cell."], "caution": "Some of these results are doubtful; see the notes after them.", "values": {"electron_mass_mₑ": 0.33, "electron_masses_by_direction_mₑ": {"along a": 0.23, "along c": 0.32, "along b": 0.67}, "electron_density_of_states_mass_mₑ": 0.34, "effective_density_of_conduction_states_at_300_K_per_cm3": 5.1e+18, "conduction_bottom_at": "Γ", "distance_to_the_next_conduction_band_eV": 0.73, "hole_mass_mₑ": 2.4, "hole_masses_by_direction_mₑ": {"along a": 1.3, "along b": 3.3, "along c": 5.0}, "hole_density_of_states_mass_mₑ": 3.7, "effective_density_of_valence_states_at_300_K_per_cm3": 1.8e+20, "valence_top_at": "zone-boundary point k = (0.5, 0.5, 0)", "distance_to_the_next_valence_band_eV": 0.0}, "structure": {"cell": {"a": 3.638, "b": 12.597, "c": 12.733}, "sites": [["Sr", "4c", 0, 0.1053, 0.25], ["La", "8f", 0, 0.3707, 0.0334], ["Sn", "4c", 0, 0.837, 0.25], ["N", "4a", 0, 0, 0], ["N", "4c", 0, 0.4331, 0.25], ["N", "8f", 0, 0.2617, 0.6224]], "relaxed_in": "r²SCAN", "starting_structure": "a calculated one from the Alexandria database"}, "ground_state": {"method": "r²SCAN", "program": "dft", "energy_above_hull_meV_per_atom": 73, "magnetic_order": "none"}, "notes_on_the_results": {"notes": ["The gap of these bands, 0.83 eV, is well under HSE06's with spin–orbit coupling, 1.49, so a light band's mass is probably too light.", "The remaining notes are on the crystal's structure and ground state.", "At its size, the gap in r²SCAN is typically 20 to 40% too narrow, by our tests, and can be under half the real one."], "on_the_method": {"known_error": "These bands' gap is far from HSE06's, which our tests don't cover, and a light band's mass can then be off by a factor of two or more."}}, "run_times": {"this_property": ["r²SCAN single point with band energies, 6 runs (16 atoms, 80 k-points): from 9 s (bands at 50 k-points) to 25 s (bands at 253 k-points) on 16 vCPUs (AMD EPYC), summing to 1.8 min.", "BoltzTraP2, band interpolation and Boltzmann transport (16 atoms, 6 bands, 542 irreducible k-points): 16 s on 4 vCPUs (AMD EPYC).", "Together these used 29 vCPU-minutes."]}}